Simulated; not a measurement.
{"series": "Loss of an alkene from X in SnX2, in the gas", "what_changes": "the ligand X", "about": "These values are gathered from the members' own records, and the series may have further members that aren't given here. A pair of members is compared in the methods that have both. The methods disagree on it if two put it in opposite orders, each by more than any stated margin, and it's otherwise too close to tell if one is within that margin. Signs are counted likewise. A percentage is null where the mean size is within the margin. Agreement between methods doesn't show that they're right.", "quantities": [{"quantity": "the reaction's enthalpy at 298 K, in kJ/mol", "methods_and_checks": ["Single points, in Gaussian bases, on PBE0-D3(BJ) structures, with shared vibrational and spin–orbit terms. CCSD(T) is in a triple-zeta basis, with MP2's correction to quadruple zeta. A member may never have been made. The check that follows covers only the members that are marked as within it. On 16 measured enthalpies of reductive elimination (of H2, CH4, SiH4 or a halogen, mostly from groups 13 and 14), ωB97M-V is off by a mean of 11 kJ/mol (3.7%), and passes the marks that were set beforehand."], "members": [{"member": "Sn(NEtMe)2 (X = NEtMe, ethylmethylamido)", "ωB97M-V": 70.2, "PBE0-D3(BJ)": 84.1, "r²SCAN-D4": 76.8, "ωB97M(2)": 74.2, "CCSD(T)": 69.8}, {"member": "Sn(NEt2)2 (X = NEt2, diethylamido)", "ωB97M-V": 59.4, "PBE0-D3(BJ)": 73.1, "r²SCAN-D4": 65.0, "ωB97M(2)": 63.0, "CCSD(T)": 59.2}, {"member": "Sn(OEt)2 (X = OEt, ethoxo)", "ωB97M-V": 53.1, "PBE0-D3(BJ)": 66.2, "r²SCAN-D4": 60.4, "ωB97M(2)": 55.5, "CCSD(T)": 50.4}, {"member": "Sn(OiPr)2 (X = OiPr, isopropoxo)", "ωB97M-V": 58.6, "PBE0-D3(BJ)": 67.2, "r²SCAN-D4": 63.4, "ωB97M(2)": 62.1, "CCSD(T)": 58.2}, {"member": "Sn(OtBu)2 (X = OtBu, tert-butoxo)", "ωB97M-V": 57.9, "PBE0-D3(BJ)": 62.4, "r²SCAN-D4": 59.6, "ωB97M(2)": 61.2, "CCSD(T)": 58.5}], "agreement": {"margin": 4.0, "all methods": {"on_each_member's_sign": {"agree": 5, "disagree": 0}, "on_each_pair's_order": {"agree": 5, "disagree": 0, "too_close_to_tell": 5}}, "PBE0-D3(BJ) against ωB97M-V": {"on_each_member's_sign": {"agree": 5, "disagree": 0}, "on_each_pair's_order": {"agree": 5, "disagree": 0, "too_close_to_tell": 5}, "mean_difference": 10.8, "mean_absolute_difference_as_percent_of_the_mean_size": 18.0, "mean_absolute_difference_in_changes_between_members_as_percent_of_their_mean_size": 66.9}, "r²SCAN-D4 against ωB97M-V": {"on_each_member's_sign": {"agree": 5, "disagree": 0}, "on_each_pair's_order": {"agree": 5, "disagree": 0, "too_close_to_tell": 5}, "mean_difference": 5.2, "mean_absolute_difference_as_percent_of_the_mean_size": 8.7, "mean_absolute_difference_in_changes_between_members_as_percent_of_their_mean_size": 36.4}, "ωB97M(2) against ωB97M-V": {"on_each_member's_sign": {"agree": 5, "disagree": 0}, "on_each_pair's_order": {"agree": 7, "disagree": 0, "too_close_to_tell": 3}, "mean_difference": 3.36, "mean_absolute_difference_as_percent_of_the_mean_size": 5.6, "mean_absolute_difference_in_changes_between_members_as_percent_of_their_mean_size": 9.8}, "CCSD(T) against ωB97M-V": {"on_each_member's_sign": {"agree": 5, "disagree": 0}, "on_each_pair's_order": {"agree": 7, "disagree": 0, "too_close_to_tell": 3}, "mean_difference": -0.62, "mean_absolute_difference_as_percent_of_the_mean_size": 1.4, "mean_absolute_difference_in_changes_between_members_as_percent_of_their_mean_size": 19.0}}}, {"quantity": "the saddle point's enthalpy over the separate reactants at 298 K, in kJ/mol", "methods_and_checks": ["Single points, in Gaussian bases, on PBE0-D3(BJ) structures, with shared vibrational and spin–orbit terms. CCSD(T) is in a triple-zeta basis, with MP2's correction to quadruple zeta. A member may never have been made. The check that follows covers only the members that are marked as within it. A check on 9 measured activation energies (of β-hydride elimination from alkyls of B, Al and Ga, and of the decay of SiH4, Si2H6 and GeH4) missed its marks, as only 5 gave a saddle in PBE0. With ωB97M-V added for such saddles, 9 of the same cases give one, and ωB97M-V is off by a mean of 10 kJ/mol (6.3%), and most on Si2H6, whose saddle lies under its products. Its changes between like molecules are 83% off, and too few are clear for a verdict."], "members": [{"member": "Sn(NEtMe)2 (X = NEtMe, ethylmethylamido)", "ωB97M-V": 266.6, "PBE0-D3(BJ)": 256.8, "r²SCAN-D4": 251.7, "ωB97M(2)": 267.3, "CCSD(T)": 261.5}, {"member": "Sn(NEt2)2 (X = NEt2, diethylamido)", "ωB97M-V": 255.0, "PBE0-D3(BJ)": 245.4, "r²SCAN-D4": 239.7, "ωB97M(2)": 255.8, "CCSD(T)": 251.3}, {"member": "Sn(OEt)2 (X = OEt, ethoxo)", "ωB97M-V": 259.2, "PBE0-D3(BJ)": 253.7, "r²SCAN-D4": 242.8, "ωB97M(2)": 259.8, "CCSD(T)": 260.8}, {"member": "Sn(OiPr)2 (X = OiPr, isopropoxo)", "ωB97M-V": 255.3, "PBE0-D3(BJ)": 247.9, "r²SCAN-D4": 233.1, "ωB97M(2)": 254.4, "CCSD(T)": 257.7}, {"member": "Sn(OtBu)2 (X = OtBu, tert-butoxo)", "ωB97M-V": 241.9, "PBE0-D3(BJ)": 233.2, "r²SCAN-D4": 217.0, "ωB97M(2)": 240.1, "CCSD(T)": 245.5}], "agreement": {"margin": 4.0, "all methods": {"on_each_member's_sign": {"agree": 5, "disagree": 0}, "on_each_pair's_order": {"agree": 5, "disagree": 1, "too_close_to_tell": 4}}, "PBE0-D3(BJ) against ωB97M-V": {"on_each_member's_sign": {"agree": 5, "disagree": 0}, "on_each_pair's_order": {"agree": 7, "disagree": 0, "too_close_to_tell": 3}, "mean_difference": -8.2, "mean_absolute_difference_as_percent_of_the_mean_size": 3.2, "mean_absolute_difference_in_changes_between_members_as_percent_of_their_mean_size": 20.1}, "r²SCAN-D4 against ωB97M-V": {"on_each_member's_sign": {"agree": 5, "disagree": 0}, "on_each_pair's_order": {"agree": 7, "disagree": 0, "too_close_to_tell": 3}, "mean_difference": -18.7, "mean_absolute_difference_as_percent_of_the_mean_size": 7.3, "mean_absolute_difference_in_changes_between_members_as_percent_of_their_mean_size": 50.2}, "ωB97M(2) against ωB97M-V": {"on_each_member's_sign": {"agree": 5, "disagree": 0}, "on_each_pair's_order": {"agree": 7, "disagree": 0, "too_close_to_tell": 3}, "mean_difference": -0.12, "mean_absolute_difference_as_percent_of_the_mean_size": 0.4, "mean_absolute_difference_in_changes_between_members_as_percent_of_their_mean_size": 12.7}, "CCSD(T) against ωB97M-V": {"on_each_member's_sign": {"agree": 5, "disagree": 0}, "on_each_pair's_order": {"agree": 6, "disagree": 0, "too_close_to_tell": 4}, "mean_difference": -0.24, "mean_absolute_difference_as_percent_of_the_mean_size": 1.3, "mean_absolute_difference_in_changes_between_members_as_percent_of_their_mean_size": 43.8}}}]}